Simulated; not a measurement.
{"formula": "YVB4", "space_group": "P6/mmm", "property": "electric field gradients and quadrupole couplings", "method": {"name": "r²SCAN", "program": "dft", "known_error": "In our tests on 74 crystals, 83 quadrupole couplings of various elements lay typically 10% from the measured ones, and within 25% four times in five, though small ones can be far off."}, "notes": ["The gradients are for atoms at rest. Vzz is the tensor's principal value of largest size. A coupling is the size of eQVzz/h, for the isotope's tabulated quadrupole moment Q (Stone, IAEA, INDC(NDS)-0833, 2021)."], "caution": "Some of these results are doubtful; see the notes after them.", "values": {"sites": {"Y": {"Vzz_1e21_V_per_m2": -2.43, "asymmetry": 0.0}, "V": {"Vzz_1e21_V_per_m2": -0.96, "asymmetry": 0.0, "isotope": "51V", "quadrupole_coupling_size_MHz": 1.21, "highest_NQR_line_MHz": 0.259}, "B": {"Vzz_1e21_V_per_m2": 0.27, "asymmetry": 0.0, "Vzz_axis": "along c", "isotope": "11B", "quadrupole_coupling_size_MHz": 0.267, "highest_NQR_line_MHz": 0.133}}}, "structure": {"cell": {"a": 3.086, "c": 7.023}, "sites": [["Y", "1a", 0, 0, 0], ["V", "1b", 0, 0, 0.5], ["B", "4h", "1/3", "2/3", 0.2859]], "relaxed_in": "r²SCAN", "starting_structure": "a calculated one from the Open Quantum Materials Database"}, "ground_state": {"method": "r²SCAN", "program": "dft", "energy_above_hull_meV_per_atom": 58, "magnetic_order": "none"}, "notes_on_the_results": {"notes": ["By Löwdin's projections, B's p orbital along the axis of Vzz holds 0.89 electrons, and the two across it 0.85 each on average. These counts move charge from anions to cations, so they compare only between sites with like neighbours, and to about 0.03 electron. In our tests an imbalance of under 0.2 electron followed the gradient poorly.", "At Y and V, a coarser mesh of k-points may change the gradient by up to a quarter, or by 0.04 × 10²¹ V/m² where it is small.", "The remaining notes are on the crystal's structure and ground state.", "The crystal lies 58 meV per atom above another structure of this formula, one from the Materials Project in space group Pbam."]}, "run_times": {"this_property": ["r²SCAN single point with electric field gradients, 2 runs (6 atoms): 7 s (3,969 k-points) and 15 s (8,112 k-points) on 4 vCPUs (AMD EPYC).", "r²SCAN single point (6 atoms, 1,792 k-points): 7 s on 4 vCPUs (AMD EPYC).", "Together these used 1.9 vCPU-minutes."]}}